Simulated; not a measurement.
{"title": "The residual resistivity of NiAl (CsCl type) with Hf on sites of Al, 2.8 for each 100 of all its sites, which is 6% of its Al sites", "composition, at.%": {"Ni": 50.0, "Al": 47.2, "Hf": 2.8}, "the perfect crystal": "NiAl (CsCl type), Pm-3m (221)", "series": ["The residual resistivity of NiAl (CsCl type) with Hf on sites of Al", "The residual resistivity of NiAl (CsCl type) with defects, about 3 for each 100 of all the crystal's sites", "The residual resistivity of aluminides with Hf on sites of Al, about 3 for each 100 of all the crystal's sites"], "method": "The Kubo–Greenwood formula, summed by our own script on the levels and velocities of plane-wave PAW DFT in VASP 6.6.1, in r²SCAN, PBEsol and LDA, all on structures that PBEsol relaxed at 400 eV on 2×2×2 k-points. Each method has one self-consistent run on each cell, on 8 other inequivalent k-points, at 400 eV, with a Gaussian smearing of 0.1 eV and the PBE PAW datasets Al, Ni and Hf_pv. These cells have no spin, since PBEsol, begun with parallel moments, had kept none over 0.15 μB by the end of its relaxation, though its iterations can lose weak ones. A periodic cell conducts perfectly by itself, so each one's conductivity, as a mean over directions, was summed with an added scattering rate η of 0.1 to 0.5 eV (a Lorentzian's half width), and fitted to 1/(ρ + aη) + cη. The result is the cells' mean ρ, and the extrapolation is our own. The atoms are at rest, so it leaves out phonons, as well as grain boundaries, surfaces, spin–orbit coupling and localisation beyond the cell.", "structures found by": "Three supercells of different shapes each had 106 Ni and 106 Al sites. In each, 6 random Al atoms were replaced by Hf. Each cell was shaken and relaxed on the learned potential PET-MAD, and PBEsol then relaxed its atoms and its cell. The disorder is frozen in, and wasn't annealed. We didn't calculate whether the crystal would hold so much, or would hold it in this form, so a real film may instead have other defects, clusters or a second phase.", "our tests": "We compared about 680 of our results with about 3 defects for each 100 sites, in PBEsol, with the dilute limit by another method and program, which they needn't match exactly. In hosts with ample carriers, about 530 defects with no spin gave a median of 0.99 times that limit, with four fifths between 0.78 and 1.22 times, and all between 0.3 and 2.5. Another 70 weak scatterers, whose limit is under 5 µΩ·cm, gave 0.8 to 2.3 times, and 34 that were run with spin 0.2 to 1.9. In semimetals and other hosts with few carriers, 46 gave 0.1 to 3.3 times. That leaves out the cases that we call unresolved and ten whose guests lay in another place, and no larger amount was compared. The functionals share these errors, so their spread is no bound on them.", "lab check": "This method narrowly passed its lab check on crystals. r²SCAN (or PBEsol, for three with moments) was off by a factor of 1.32 on average, where our limit for passing is 1.35, against the measured residual resistivities of 21 crystals with 2 to 26% of vacancies or solutes. It gave 0.6 to 1.3 times the measured value, but 3.5 times for one nitride whose perfect crystal is unstable. It put in the right order all ten pairs that differ only in amount, and whose measured values differ by over 20%. None had interstitials or exchanged atoms, and none was of NiAl, TiN, Ru, Mo, Rh or Ir.", "results": {"r²SCAN": {"the residual resistivity, in µΩ·cm": 19.3, "the same from each cell alone, µΩ·cm": [21.1, 18.6, 18.3], "the same from η of 0.2 to 0.6 eV, µΩ·cm": 21.8, "the same for the perfect crystal, which should give zero, µΩ·cm": 0.3, "states at the Fermi level, per eV and atom": 0.37, "the perfect crystal's states there": 0.38}, "PBEsol": {"the residual resistivity, in µΩ·cm": 20.4, "the same from each cell alone, µΩ·cm": [21.9, 19.9, 19.5], "the same from η of 0.2 to 0.6 eV, µΩ·cm": 22.8, "the same for the perfect crystal, which should give zero, µΩ·cm": 0.3, "states at the Fermi level, per eV and atom": 0.38, "the perfect crystal's states there": 0.39}, "LDA": {"the residual resistivity, in µΩ·cm": 21.0, "the same from each cell alone, µΩ·cm": [22.5, 20.6, 20.0], "the same from η of 0.2 to 0.6 eV, µΩ·cm": 23.4, "the same for the perfect crystal, which should give zero, µΩ·cm": 0.3, "states at the Fermi level, per eV and atom": 0.38, "the perfect crystal's states there": 0.39}}, "the methods' range, as % of their mean": 8, "the resistivity over the number of defects for each 100 of all the sites, µΩ·cm": {"r²SCAN": 6.8, "PBEsol": 7.2, "LDA": 7.4}, "each element's rough share of the states at the Fermi level within the atoms' spheres, in r²SCAN, %": {"Ni": 88, "Al": 8, "Hf": 4}, "the relaxed cells, in PBEsol": {"density, g/cm³": 6.55, "the perfect crystal's density, g/cm³": 6.1, "swelling over the perfect crystal with as many sites, % by volume (unsure by 0.5 points or more)": 2.4, "the largest principal strain of any cell against the perfect crystal, at equal volumes, % (unsure by up to 2 points)": 0.6, "rms move of the atoms from their sites, Å": 0.05, "shortest and typical distance from an atom of the first element to the nearest of the second, Å": {"Hf–Hf": [2.99, 4.51], "Hf–Al": [2.83, 2.89], "Hf–Ni": [2.52, 2.54], "Al–Al": [2.76, 2.84], "Al–Ni": [2.43, 2.47], "Ni–Ni": [2.73, 2.82]}}, "the first cell": {"vectors, Å": [[0.002, -11.541, 5.754], [2.882, -5.761, -11.486], [14.416, 2.881, 2.873]], "atoms, Å": [["Al", 4.29, -10.15, -7.21], ["Al", 4.31, -15.83, -4.3], ["Al", 4.3, -12.96, -4.3], ["Al", 4.3, -12.98, -1.41], ["Al", 4.27, -10.11, -4.3], ["Al", 4.3, -10.12, -1.39], ["Al", 4.31, -10.1, 1.46], ["Al", 4.29, -10.08, 4.32], ["Al", 4.27, -7.22, -4.27], ["Al", 4.31, -7.23, -1.39], ["Al", 4.31, -7.21, 1.43], ["Al", 4.32, -7.21, 4.29], ["Al", 4.3, -4.26, -7.19], ["Al", 4.34, -4.31, -4.28], ["Al", 4.3, -4.31, -1.4], ["Al", 4.33, -4.35, 1.42], ["Al", 7.22, -10.11, -7.24], ["Al", 4.29, -12.99, 1.46], ["Al", 4.32, -1.42, -1.4], ["Al", 4.29, -1.46, 1.44], ["Al", 7.22, -15.82, -4.33], ["Al", 7.18, -13.01, -4.31], ["Al", 7.21, -12.97, -1.4], ["Al", 7.22, -10.11, -1.36], ["Al", 7.22, -10.1, 1.41], ["Al", 7.24, -7.21, -7.23], ["Al", 7.21, -7.22, -1.38], ["Al", 7.23, -7.22, 1.42], ["Al", 7.25, -7.19, 4.27], ["Al", 10.12, -12.96, -4.31], ["Al", 7.18, -4.3, -7.19], ["Al", 7.22, -4.26, -4.27], ["Al", 7.22, -4.32, -1.43], ["Al", 7.23, -4.34, 1.42], ["Al", 7.24, -4.34, 4.28], ["Al", 7.2, -12.97, 1.48], ["Al", 7.23, -1.48, -1.42], ["Al", 7.23, -1.44, 1.43], ["Al", 10.11, -7.24, -7.21], ["Al", 7.23, -10.08, 7.18], ["Al", 10.15, -12.95, -1.4], ["Al", 10.15, -10.1, -4.31], ["Al", 10.12, -10.11, -1.41], ["Al", 10.11, -10.1, 1.44], ["Al", 10.15, -10.1, 4.32], ["Al", 10.13, -7.22, -4.31], ["Al", 10.12, -7.2, -1.42], ["Al", 10.12, -7.2, 1.42], ["Al", 10.11, -7.21, 4.3], ["Al", 13.01, -12.93, -4.31], ["Al", 10.11, -4.34, -4.27], ["Al", 10.12, -4.32, -1.42], ["Al", 10.11, -4.34, 1.43], ["Al", 10.1, -4.34, 4.29], ["Al", 10.13, -1.46, -4.3], ["Al", 10.13, -1.45, -1.43], ["Al", 10.14, -1.48, 1.42], ["Al", 12.99, -7.22, -7.19], ["Al", 10.1, 1.45, 1.44], ["Al", 13.0, -12.96, -1.42], ["Al", 12.98, -10.09, -4.31], ["Al", 12.98, -10.09, -1.43], ["Al", 12.97, -10.07, 1.44], ["Al", 12.97, -10.08, 4.33], ["Al", 12.99, -7.24, -4.3], ["Al", 12.99, -7.22, -1.43], ["Al", 12.98, -7.21, 1.45], ["Al", 12.97, -7.21, 4.32], ["Al", 12.97, -7.19, 7.19], ["Al", 13.03, -4.32, -7.19], ["Al", 12.98, -4.36, -4.32], ["Al", 12.99, -4.34, -1.43], ["Al", 12.96, -4.36, 1.46], ["Al", 12.96, -4.35, 4.3], ["Al", 15.84, -10.1, -4.31], ["Al", 13.01, -1.42, -4.29], ["Al", 12.94, -1.44, -1.42], ["Al", 12.98, -1.46, 1.44], ["Al", 12.95, -1.47, 4.29], ["Al", 12.95, 1.47, 1.46], ["Al", 15.84, -4.31, -7.18], ["Al", 15.83, -12.95, -1.43], ["Al", 15.85, -10.08, -1.42], ["Al", 15.84, -10.09, 1.46], ["Al", 1.42, -12.93, 1.47], ["Al", 15.84, -7.23, -4.31], ["Al", 15.84, -7.23, -1.41], ["Al", 1.43, -10.11, -1.41], ["Al", 1.42, -10.1, 1.46], ["Al", 1.43, -10.08, 4.31], ["Al", 15.82, -4.32, -4.31], ["Al", 15.85, -4.37, -1.42], ["Al", 1.43, -7.23, -1.41], ["Al", 1.42, -7.23, 1.44], ["Al", 4.28, -12.99, -7.2], ["Al", 15.85, -1.42, -4.33], ["Al", 1.41, -4.32, -1.37], ["Al", 1.42, -4.34, 1.43], ["Al", 1.42, -1.42, -1.41], ["Al", 4.3, -7.2, -10.1], ["Ni", 14.37, -2.91, 5.72], ["Ni", 17.28, -14.38, -2.86], ["Ni", 2.86, -14.4, -5.73], ["Ni", 2.86, -14.38, -2.88], ["Ni", 2.84, -11.55, -5.75], ["Ni", 2.86, -11.55, -2.84], ["Ni", 2.86, -11.53, 0.03], ["Ni", 2.87, -11.53, 2.9], ["Ni", 2.82, -8.68, -8.66], ["Ni", 2.83, -8.69, -5.75], ["Ni", 2.86, -8.69, -2.82], ["Ni", 2.87, -8.67, 0.03], ["Ni", 2.86, -8.64, 2.86], ["Ni", 2.85, -5.72, -8.67], ["Ni", 2.87, -5.75, -5.74], ["Ni", 2.88, -5.79, -2.78], ["Ni", 2.87, -5.79, 0.02], ["Ni", 2.87, -5.8, 2.84], ["Ni", 2.87, -2.83, -5.74], ["Ni", 2.89, -2.84, -2.8], ["Ni", 2.87, -2.88, 0.01], ["Ni", 2.87, 0.03, 0.01], ["Ni", 5.73, -14.4, -5.75], ["Ni", 5.75, -14.39, -2.87], ["Ni", 5.72, -11.59, -5.79], ["Ni", 5.72, -11.58, -2.81], ["Ni", 5.74, -11.56, 0.03], ["Ni", 5.72, -11.58, 2.87], ["Ni", 5.77, -8.7, -8.68], ["Ni", 5.74, -8.74, -5.78], ["Ni", 5.7, -8.69, -2.79], ["Ni", 5.74, -8.67, 0.04], ["Ni", 5.74, -8.62, 2.84], ["Ni", 5.76, -8.59, 5.74], ["Ni", 5.78, -5.69, -8.67], ["Ni", 5.75, -5.67, -5.74], ["Ni", 5.71, -5.74, -2.8], ["Ni", 5.76, -5.76, 0.01], ["Ni", 5.79, -5.78, 2.83], ["Ni", 5.76, -2.84, -5.73], ["Ni", 5.75, -2.87, -2.82], ["Ni", 5.77, -2.89, 0.01], ["Ni", 5.79, -2.91, 2.82], ["Ni", 5.74, -0.04, 0.02], ["Ni", 8.64, -14.36, -2.88], ["Ni", 8.7, -11.57, -5.79], ["Ni", 8.7, -11.58, -2.81], ["Ni", 8.68, -11.56, 0.03], ["Ni", 8.72, -11.58, 2.85], ["Ni", 8.7, -8.68, -5.78], ["Ni", 8.71, -8.66, -2.81], ["Ni", 8.69, -8.65, 0.02], ["Ni", 8.71, -8.63, 2.84], ["Ni", 8.71, -8.61, 5.77], ["Ni", 8.63, -5.77, -8.68], ["Ni", 8.65, -5.75, -5.75], ["Ni", 8.69, -5.75, -2.82], ["Ni", 8.67, -5.77, 0.0], ["Ni", 8.67, -5.77, 2.84], ["Ni", 8.64, -2.83, -5.71], ["Ni", 8.68, -2.88, -2.85], ["Ni", 8.67, -2.9, 0.01], ["Ni", 8.68, -2.9, 2.84], ["Ni", 8.71, -0.04, 0.02], ["Ni", 11.61, -14.36, -2.9], ["Ni", 11.56, -11.52, -5.76], ["Ni", 11.56, -11.53, -2.85], ["Ni", 11.57, -11.53, 0.03], ["Ni", 11.56, -11.53, 2.87], ["Ni", 11.57, -8.66, -5.76], ["Ni", 11.56, -8.66, -2.84], ["Ni", 11.55, -8.65, 0.0], ["Ni", 11.55, -8.64, 2.87], ["Ni", 11.54, -8.65, 5.77], ["Ni", 11.61, -5.81, -8.65], ["Ni", 11.59, -5.81, -5.73], ["Ni", 11.56, -5.79, -2.86], ["Ni", 11.56, -5.78, 0.0], ["Ni", 11.53, -5.78, 2.87], ["Ni", 11.54, -5.77, 5.74], ["Ni", 11.6, -2.85, -5.7], ["Ni", 11.56, -2.89, -2.87], ["Ni", 11.55, -2.91, 0.01], ["Ni", 11.54, -2.91, 2.86], ["Ni", 11.54, 0.01, 0.02], ["Ni", 11.55, -0.01, 2.86], ["Ni", 14.42, -14.39, -2.86], ["Ni", 14.42, -11.51, -2.86], ["Ni", 14.41, -11.51, 0.01], ["Ni", 14.38, -11.49, 2.87], ["Ni", 14.41, -8.66, -5.76], ["Ni", 14.42, -8.66, -2.87], ["Ni", 14.41, -8.65, 0.01], ["Ni", 14.4, -8.64, 2.89], ["Ni", 14.39, -8.64, 5.78], ["Ni", 14.42, -5.79, -5.75], ["Ni", 14.41, -5.79, -2.87], ["Ni", 14.41, -5.79, 0.02], ["Ni", 14.41, -5.79, 2.88], ["Ni", 14.4, -5.78, 5.75], ["Ni", 14.41, -2.87, -5.75], ["Ni", 14.37, -2.91, -2.88], ["Ni", 14.38, -2.94, 0.05], ["Ni", 14.4, -2.92, 2.88], ["Ni", 14.35, 0.05, 0.06], ["Ni", 14.38, 0.0, 2.88], ["Hf", 4.32, -7.2, -7.21], ["Hf", 7.22, -10.17, -4.29], ["Hf", 7.22, -10.11, 4.3], ["Hf", 7.18, -7.18, -4.29], ["Hf", 10.13, -4.31, -7.19], ["Hf", 1.41, -4.31, -4.27]]}, "run_times": ["relaxations with the learned potential PET-MAD, and not DFT, 4 runs (212 atoms): 32 to 35 s each on 4 vCPUs (AMD EPYC).", "PBEsol test for moments, in VASP, 4 runs (212 atoms): 1,815 to 2,270 s each on 32 vCPUs (AMD EPYC, Intel Xeon).", "PBEsol relaxation, in VASP, 5 runs (212 atoms): 535 to 4,547 s each on 32 vCPUs (AMD EPYC).", "r²SCAN single point with optical matrix elements, in VASP, 6 runs (212 atoms): 2,941 to 4,183 s each on 32 vCPUs (AMD EPYC, Intel Xeon).", "PBEsol single point with optical matrix elements, in VASP, 6 runs (212 atoms): 1,623 to 2,336 s each on 32 vCPUs (AMD EPYC, Intel Xeon).", "LDA single point with optical matrix elements, in VASP, 6 runs (212 atoms): 1,559 to 3,003 s each on 32 vCPUs (AMD EPYC, Intel Xeon)."]}